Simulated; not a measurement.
{"formula": "Rb2SnSb2Se6", "space_group": "P-3", "property": "Bader charges", "method": {"name": "r²SCAN+rVV10, with Bader's analysis of the density", "program": "our DFT code", "known_error": "In our tests on over 100 crystals, our DFT code's and VASP's mean charges of an element differed by 0.01 e in the median, and by about 0.3 e at most, in perchlorates, where our DFT code's match a calculation with all the electrons."}, "notes": ["A Bader charge is not an oxidation state: in a salt it's usually smaller, and in an alloy it also counts how the atoms share the space.", "Our own script averages the atoms' charges, and gives any maximum of the density on a bond between two like atoms of a non-metal or metalloid to those atoms.", "The values leave out spin–orbit coupling.", "The remaining notes are on the crystal's structure and ground state.", "Without spin–orbit coupling, a narrow gap in r²SCAN+rVV10 of a compound of Sb, Te, Hg or Tl can be too wide as well as too narrow."], "values": {"mean_charges_e": {"Rb": 0.81, "Sn": 1.41, "Sb": 0.91, "Se": -0.81}, "mean_basin_volumes_Å3": {"Rb": 29.1, "Sn": 17.0, "Sb": 26.4, "Se": 36.9}}, "structure": {"cell": {"a": 7.225, "c": 7.766}, "sites": [["Rb", "2d", "1/3", "2/3", 0.4249], ["Sn", "1a", 0, 0, 0], ["Sb", "2d", "1/3", "2/3", 0.9596], ["Se", "6g", 0.0913, 0.3275, 0.7817]], "relaxed_in": "r²SCAN+rVV10", "starting_structure": "a calculated one, made by putting other elements into a structure from the Materials Project or the Crystallography Open Database and relaxing it with the learned potential PET-OMat"}, "ground_state": {"method": "r²SCAN+rVV10", "program": "our DFT code", "energy_above_hull_meV_per_atom": 6, "magnetic_order": "none"}, "run_times": {"this_property": ["Our DFT code, r²SCAN+rVV10 single point with Bader charges (11 atoms, 5×5×5 k-mesh): 41 s on 4 vCPUs (Intel Xeon)."]}}